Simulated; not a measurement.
{"formula": "Mg2SiS4", "space_group": "Pnma", "property": "electric field gradients and quadrupole couplings", "method": {"name": "r²SCAN", "program": "dft", "known_error": "In our tests on 74 crystals, 83 quadrupole couplings of various elements lay typically 10% from the measured ones, and within 25% four times in five, though small ones can be far off."}, "notes": ["The gradients are for atoms at rest. Vzz is the tensor's principal value of largest size. A coupling is the size of eQVzz/h, for the isotope's tabulated quadrupole moment Q (Stone, IAEA, INDC(NDS)-0833, 2021). A site's number counts its element's sites in the structure's order.", "The remaining notes are on the crystal's structure and ground state.", "The gap in r²SCAN is typically 20 to 30% too narrow, by our tests."], "caution": "Some of these results are doubtful; see the notes after them.", "structure": {"cell": {"a": 12.722, "b": 7.434, "c": 5.926}, "sites": [["Mg", "4a", 0, 0, 0], ["Mg", "4c", 0.2312, 0.25, 0.4927], ["Si", "4c", 0.4105, 0.25, 0.9059], ["S", "4c", 0.065, 0.25, 0.739], ["S", "4c", 0.4078, 0.25, 0.2611], ["S", "8d", 0.1661, 0.5242, 0.2533]], "relaxed_in": "r²SCAN", "starting_structure": "a calculated one from the Materials Project"}, "values": {"sites": {"Mg1": {"Vzz_1e21_V_per_m2": 0.5, "asymmetry": 0.99, "isotope": "25Mg", "quadrupole_coupling_size_MHz": 2.43, "highest_NQR_line_MHz": 0.642}, "Mg2": {"Vzz_1e21_V_per_m2": 0.29, "asymmetry": 0.33, "Vzz_axis": "at 73° to its shortest bond (to S)", "isotope": "25Mg", "quadrupole_coupling_size_MHz": 1.38, "highest_NQR_line_MHz": 0.405}, "Si": {"Vzz_1e21_V_per_m2": -0.8, "asymmetry": 0.34}, "S1": {"Vzz_1e21_V_per_m2": 10.6, "asymmetry": 0.39, "isotope": "33S", "quadrupole_coupling_size_MHz": 17.7, "highest_NQR_line_MHz": 9.08}, "S2": {"Vzz_1e21_V_per_m2": 11.9, "asymmetry": 0.18, "isotope": "33S", "quadrupole_coupling_size_MHz": 20.0, "highest_NQR_line_MHz": 10.1}, "S3": {"Vzz_1e21_V_per_m2": 10.5, "asymmetry": 0.2, "isotope": "33S", "quadrupole_coupling_size_MHz": 17.6, "highest_NQR_line_MHz": 8.87}}}, "ground_state": {"method": "r²SCAN", "program": "dft", "energy_above_hull_meV_per_atom": 0, "magnetic_order": "none"}, "notes_on_the_results": {"notes": ["Where the asymmetry is near 1, Vzz's sign and axis say little."]}, "run_times": {"this_property": ["r²SCAN single point with electric field gradients (28 atoms, 105 k-points): 10 s on 16 vCPUs (AMD EPYC)."]}}